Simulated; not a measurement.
{"formula": "Li3CuZr2S6", "space_group": "C2/m", "property": "relaxed structure and formation energy", "method": {"name": "r²SCAN", "program": "dft", "known_error": "On compounds other than oxides and halides in our tests, it missed measured formation enthalpies by 0.06 eV per atom and volumes by 1.6% on average. Its competing phases and elements may have used any of our builds. Put on one zero, their energies agreed within 0.13 meV per atom in nine of ten, but about one magnetic run in fifty ended in another state."}, "notes": ["A learned potential took the relaxation's first steps, and DFT finished it. No distortion of lower symmetry was looked for, except any that an order of spins or orbitals brings, so the crystal may be unstable against one.", "The hull is built from a list of measured and predicted phases of these elements, in the same method. Most of those were relaxed by a learned potential and then loosely by DFT, which in a few left the potential's cell as it was.", "In our tests the cohesive energies of 22 transition metals missed by 0.4 eV per atom on average, and a compound carries its elements' errors in proportion.", "A label such as Li1 counts that element's sites, in the structure's order.", "The formation energy is relative to bcc Li, fcc Cu, ω-Zr (lower in r²SCAN than its usual form) and orthorhombic S₈.", "Our list of phases has no other structure of this formula, so none was compared.", "r²SCAN puts Cu's and Ag's filled d levels too high, so such a compound's gap is typically 0.6 to 1.1 eV too narrow, and can close."], "caution": "Some of these results are doubtful; see the notes after them.", "structure": {"cell": {"a": 6.359, "b": 10.993, "c": 6.435, "beta": 109.33}, "sites": [["Li", "2a", 0, 0, 0], ["Li", "4g", 0, 0.334, 0], ["Cu", "2d", 0, 0.5, 0.5], ["Zr", "4h", 0, 0.1671, 0.5], ["S", "4i", 0.2414, 0, 0.7436], ["S", "8j", 0.2499, 0.3309, 0.7409]], "relaxed_in": "r²SCAN", "before_relaxation": {"source": "a calculated one from the Alexandria database", "space_group": "C2/m", "cell": {"a": 6.376, "b": 11.009, "c": 6.458, "beta": 109.43}, "sites": [["Li", "2a", 0, 0, 0], ["Li", "4g", 0, 0.3331, 0], ["Cu", "2d", 0, 0.5, 0.5], ["Zr", "4h", 0, 0.1668, 0.5], ["S", "4i", 0.2424, 0, 0.7455], ["S", "8j", 0.2495, 0.3318, 0.7418]]}}, "values": {"formation_energy_eV_per_atom": -1.505, "energy_above_hull_meV_per_atom": 59, "cohesive_energy_eV_per_atom": 4.65, "band_gap_eV": 0.64, "gap_is_direct": true, "least_direct_gap_eV": 0.64, "density_g_per_cm3": 3.59, "volume_Å3_per_atom": 17.69, "magnetic_order": "none", "dimensions_of_bonding": 3, "is_polar": false, "nearest_neighbours_Å": {"Zr–S": 2.56, "Cu–S": 2.6, "Li–S": 2.6}, "neighbours": {"Li1": "6 S (2 at 2.60 and 4 at 2.65 Å) [LiS₆ octahedron]", "Li2": "6 S (2 at 2.62, 2 at 2.64 and 2 at 2.66 Å) [LiS₆ octahedron]", "Cu": "6 S (4 at 2.60 and 2 at 2.62 Å) [CuS₆ octahedron]", "Zr": "6 S (4 at 2.56 and 2 at 2.57 Å) [ZrS₆ octahedron]", "S1": "2 Zr at 2.57 Å, 3 Li (1 at 2.60 and 2 at 2.64 Å) and 1 Cu at 2.62 Å", "S2": "2 Zr at 2.56 Å, 1 Cu at 2.60 Å and 3 Li (1 at 2.62, 1 at 2.65 and 1 at 2.66 Å)"}, "shortest_distances_of_other_pairs_Å": {"Li–Li": 3.65, "Cu–Zr": 3.66, "Zr–Zr": 3.67, "Li–Cu": 3.7, "Li–Zr": 3.7}, "lowest_mixture_of_other_formulas": [{"formula": "Li2ZrS3", "space_group": "C2/m", "share_of_atoms": 0.5, "formation_energy_eV_per_atom": -1.732, "structure_is_by_analogy": true}, {"formula": "LiCuZrS3", "space_group": "P2_1/m", "share_of_atoms": 0.5, "formation_energy_eV_per_atom": -1.397, "structure_is_from": "our own calculations"}], "energy_above_that_mixture_meV_per_atom": 59}, "notes_on_the_results": {"notes": ["With a gap as narrow as this crystal's, r²SCAN can put the wrong valley lowest, as it does in Ge.", "Through its 6 S, each Li shares edges with 6 Li, 2 Cu and 4 Zr, and corners with 2 Cu and 4 Zr. Through its 6 S, Cu shares edges with 6 Li and 6 Zr, and corners with 6 Li. Through its 6 S, Zr shares edges with 6 Li, 3 Cu and 3 Zr, and corners with 6 Li.", "No moments survive from a start with parallel spins.", "The band gap is direct, at the zone-boundary point k = (0, 1, 0). Here k is in the reciprocal axes of the conventional cell."]}, "run_times": {"relaxation_and_ground_state": ["The learned potential PET-MAD, first guess at the structure, which DFT may not use (12 atoms): 9 s on 4 vCPUs (AMD EPYC).", "r²SCAN single point, 3 runs (12 atoms): from 19 s (45 k-points, spin-polarised) to 27 s (192 k-points) on 4 vCPUs (Intel Xeon), summing to 68 s.", "r²SCAN relaxation (12 atoms, 100 k-points, 5 steps): 11 s on 16 vCPUs (Intel Xeon).", "r²SCAN single point with band energies (12 atoms, 96 k-points, bands at 185 k-points): 23 s on 16 vCPUs (Intel Xeon).", "r²SCAN single point with band energies (12 atoms, 96 k-points, bands at 5 k-points): 18 s on 4 vCPUs (Intel Xeon).", "Together these used 15 vCPU-minutes."]}}